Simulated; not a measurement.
{"formula": "Hf2NbGe2", "space_group": "P4/mbm", "property": "plasma frequency and Fermi velocity", "method": {"name": "r²SCAN", "program": "The DFT code and BoltzTraP2 26.3.1", "known_error": "In our tests on 28 metals, its plasma frequencies missed the measured ones by 13% in the median and were mostly too high, most of all in the magnets Fe and FeSn, at 1.7 and 2.6 times the measured."}, "notes": ["BoltzTraP2 interpolated the bands from 294 irreducible k-points. The sums over the Fermi surface are at 300 K, without spin–orbit coupling. The plasma frequency is Drude's, unscreened. All electrons are taken to have one mean free path λ, which isn't calculated. Correlations that make electrons heavier are left out."], "structure": {"cell": {"a": 6.933, "c": 3.744}, "sites": [["Hf", "4g", 0.1735, 0.6735, 0], ["Nb", "2b", 0, 0, 0.5], ["Ge", "4h", 0.3703, 0.8703, 0.5]], "relaxed_in": "r²SCAN", "starting_structure": "a calculated one from the Alexandria database"}, "values": {"plasma_frequency_eV": 3.48, "rms_fermi_velocity_1e5_m_per_s": 4.82, "resistivity_times_mean_free_path_1e-16_ohm_m2": 20.5, "lowest_plasma_frequency_eV": 3.29, "highest_plasma_frequency_eV": 3.58, "resistivity_times_mean_free_path_along_best_axis_1e-16_ohm_m2": 19.8, "resistivity_times_mean_free_path_along_worst_axis_1e-16_ohm_m2": 22.0}, "ground_state": {"method": "r²SCAN", "program": "dft", "energy_above_hull_meV_per_atom": 0, "magnetic_order": "none"}, "notes_on_the_results": {"notes": ["The plasma frequency is 3.58 eV in the ab plane and 3.29 along c, with a root mean square of 3.48. On their own k-mesh, these sums have 0.36 states per eV and atom at the Fermi level.", "The resistivity times λ is 19.8 × 10⁻¹⁶ Ω m² in the ab plane and 22.0 along c, with a harmonic mean of 20.5."]}, "run_times": {"this_property": ["r²SCAN single point with band energies (10 atoms, 224 k-points, bands at 54 k-points): 19 s on 4 vCPUs (AMD EPYC).", "r²SCAN single point with band energies, 4 runs (10 atoms, 224 k-points): from 11 s (bands at 125 k-points) to 17 s (bands at 320 k-points) on 16 vCPUs (AMD EPYC), summing to 58 s.", "BoltzTraP2, band interpolation and Boltzmann transport, 3 runs (10 atoms): from 3 s (7 bands, 125 irreducible k-points) to 4 s (8 bands, 54 irreducible k-points) on 4 vCPUs (AMD EPYC), summing to 10 s.", "Together these used 17 vCPU-minutes."]}}